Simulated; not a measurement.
{"formula": "RbZnNiCl6", "space_group": "C2", "property": "relaxed structure and formation energy", "method": {"name": "r²SCAN+U+rVV10 (U = 2.4 eV on Ni)", "program": "dft", "known_error": "On oxides and halides with a U in our tests, it missed measured formation enthalpies by 0.03 eV per atom and volumes by 2% on average. Its competing phases and elements may have used any of our builds. Put on one zero, their energies agreed within 0.13 meV per atom in nine of ten, but about one magnetic run in fifty ended in another state."}, "notes": ["A learned potential took the relaxation's first steps, and DFT finished it. No distortion of lower symmetry was looked for, except any that an order of spins or orbitals brings, so the crystal may be unstable against one.", "The hull is built from a list of measured and predicted phases of these elements, in the same method. Most of those were relaxed by a learned potential and then loosely by DFT, which in a few left the potential's cell as it was.", "The energies of the metals with a U, and of O₂, F₂ and Cl₂, each have a shift that is fitted to measured formation enthalpies.", "A label such as Cl1 counts that element's sites, in the structure's order.", "The formation energy is relative to bcc Rb, hcp Zn, Ni's fitted energy and Cl₂'s fitted energy.", "Our list of phases has no other structure of this formula, so none was compared.", "Its gap is called direct or indirect in the zone of the magnetic cell, which is twice as large as the crystal's primitive cell and folds its bands.", "In our tests on five chlorides and bromides, the gap in r²SCAN with a U was up to 1.5 eV too narrow.", "r²SCAN+U+rVV10 can choose the wrong magnetic order, or give one to a crystal that really has none."], "caution": "Some of these results are doubtful; see the notes after them.", "structure": {"cell": {"a": 6.37, "b": 10.29, "c": 7.334, "beta": 93.06}, "sites": [["Rb", "2a", 0, 0, 0], ["Zn", "2b", 0, 0.3251, 0.5], ["Ni", "2b", 0, 0.6736, 0.5], ["Cl", "4c", 0.1362, 0.5143, 0.6797], ["Cl", "4c", 0.1756, 0.8216, 0.6774], ["Cl", "4c", 0.1963, 0.1881, 0.6991]], "relaxed_in": "r²SCAN+U+rVV10 (U = 2.4 eV on Ni)", "before_relaxation": {"source": "a calculated one from the Alexandria database", "space_group": "C2", "cell": {"a": 6.483, "b": 10.571, "c": 7.419, "beta": 92.73}, "sites": [["Rb", "2a", 0, 0, 0], ["Zn", "2b", 0, 0.3259, 0.5], ["Ni", "2b", 0, 0.6713, 0.5], ["Cl", "4c", 0.1278, 0.5166, 0.6775], ["Cl", "4c", 0.1696, 0.8157, 0.6737], ["Cl", "4c", 0.1955, 0.1901, 0.697]]}}, "values": {"formation_energy_eV_per_atom": -1.216, "energy_above_hull_meV_per_atom": 112, "band_gap_eV": 0.51, "gap_is_direct": false, "least_direct_gap_eV": 0.53, "density_g_per_cm3": 2.92, "volume_Å3_per_atom": 26.67, "magnetic_order": "antiferromagnetic", "kind_of_order_is_decided_in_this_method": true, "net_moment_μB_per_formula_unit": 0.0, "dimensions_of_bonding": 3, "is_polar": true, "nearest_neighbours_Å": {"Ni–Cl": 2.25, "Zn–Cl": 2.34, "Rb–Cl": 3.21}, "neighbours": {"Rb": "6 Cl (2 at 3.21 and 4 at 3.24 Å)", "Zn": "6 Cl (2 at 2.34, 2 at 2.48 and 2 at 2.50 Å) [ZnCl₆ octahedron, angles 77 to 106°]", "Ni": "6 Cl (2 at 2.25, 2 at 2.26 and 2 at 2.49 Å) [NiCl₆ octahedron, uneven bonds, angles 85 to 96°]", "Cl1": "1 Ni at 2.25 Å, 1 Zn at 2.48 Å (Ni–Cl–Zn 98°) and 1 Rb at 3.21 Å", "Cl2": "1 Ni at 2.26 Å, 1 Zn at 2.50 Å (Ni–Cl–Zn 96°) and 1 Rb at 3.24 Å", "Cl3": "1 Zn at 2.34 Å, 1 Ni at 2.49 Å (Zn–Cl–Ni 94°) and 1 Rb at 3.24 Å"}, "shortest_distances_of_other_pairs_Å": {"Zn–Ni": 3.55}, "lowest_mixture_of_other_formulas": [{"formula": "NiCl2", "space_group": "R-3m", "share_of_atoms": 0.333, "formation_energy_eV_per_atom": -1.039, "structure_is_from": "the Materials Project"}, {"formula": "ZnCl2", "space_group": "P4_2/nmc", "share_of_atoms": 0.25, "formation_energy_eV_per_atom": -1.349, "structure_is_from": "the Materials Project"}, {"formula": "RbCl3", "space_group": "Pnma", "share_of_atoms": 0.222, "formation_energy_eV_per_atom": -1.216, "structure_is_by_analogy": true}, {"formula": "Rb2ZnCl4", "space_group": "Pnma", "share_of_atoms": 0.194, "formation_energy_eV_per_atom": -1.927, "structure_is_from": "the Materials Project"}], "energy_above_that_mixture_meV_per_atom": 112}, "notes_on_the_results": {"notes": ["Through its 6 Cl, Zn shares edges with 3 Ni. Through its 6 Cl, Ni shares edges with 3 Zn. That count leaves out Rb.", "Occupations of the d shells' natural orbitals, out of 1 for each spin, with U = 2.4 eV on Ni: Ni, majority 1.00 × 4, 0.77 and minority 1.00 × 3, 0.34, 0.23.", "The electrons with a U may settle in several states, and this is the lowest that a search found in this cell."]}, "run_times": {"relaxation_and_ground_state": ["The learned potential PET-OMat, first guess at the structure, which DFT may not use (9 atoms): 14 s on 4 vCPUs (Intel Xeon).", "r²SCAN+U+rVV10 single point, 7 runs: from 21 s (9 atoms, 72 k-points, light settings) to 48 s (9 atoms, 84 k-points, spin-polarised, light settings) on 4 vCPUs (Intel Xeon), summing to 3.7 min.", "r²SCAN+U+rVV10 single point, 12 runs (spin-polarised): from 10 s (9 atoms, 192 k-points) to 38 s (18 atoms, 96 k-points) on 16 vCPUs, summing to 4.2 min.", "r²SCAN+U+rVV10 search for the lowest filling of the orbitals, 2 runs (spin-polarised, light settings): 32 s (9 atoms, 12 k-points) and 56 s (18 atoms, 9 k-points) on 4 vCPUs (Intel Xeon).", "r²SCAN+U+rVV10 relaxation (9 atoms, 72 k-points, spin-polarised, 6 steps): 16 s on 16 vCPUs (Intel Xeon).", "r²SCAN+U+rVV10 single point with band energies, 2 runs (18 atoms, 96 k-points, spin-polarised): 23 s (bands at 56 k-points) and 33 s (bands at 98 k-points) on 16 vCPUs (AMD EPYC).", "Together these used 1.8 vCPU-hours."]}}